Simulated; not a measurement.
{"formula": "BaSnS2", "space_group": "P2_1/c", "property": "relaxed structure and ground state", "method": {"name": "BLYP", "program": "dft", "in_general": "The crystal is relaxed with density functional theory in a plane-wave PAW code, using BLYP, a GGA functional, with spin. DFT starts from a learned potential's guess (PET-MAD or PET-OMat) where that lies near the starting structure, and from the starting structure too where the guess goes far. A few collinear magnetic orders are tried wherever a moment survives, and the relaxation keeps the starting symmetry unless such an order lowers it. All this is at 0 K, for perfectly ordered crystals, without zero-point energy, spin–orbit coupling, a Hubbard U or long-range dispersion forces."}, "values": {"volume_Å3_per_atom": 33.67, "density_g_per_cm3": 3.95, "formation_energy_eV_per_atom": -1.394, "band_gap_eV": 1.63, "least_direct_gap_eV": 1.63, "magnetic_order": "none"}, "structure": {"cell": {"a": 6.39, "b": 13.045, "c": 6.464, "beta": 91.14}, "sites": [["Ba", "4e", 0.0064, 0.1263, 0.2554], ["Sn", "4e", 0.5233, 0.6394, 0.7554], ["S", "4e", 0.0606, 0.1243, 0.7532], ["S", "4e", 0.4972, 0.6602, 0.1698]], "relaxed_in": "BLYP", "starting_structure": "a measured one from the Crystallography Open Database", "before_relaxation": {"space_group": "P2_1/c", "cell": {"a": 6.085, "b": 12.14, "c": 6.236, "beta": 97.06}, "sites": [["Ba", "4e", 0.0567, 0.1204, 0.2589], ["Sn", "4e", 0.4588, 0.6307, 0.6982], ["S", "4e", 0.1249, 0.1239, 0.7668], ["S", "4e", 0.4301, 0.6619, 0.1084]]}}, "measured": ["Measured at an unlisted temperature: a = 6.085 Å, b = 12.140 Å, c = 6.236 Å and β = 97.06° (Iglesias and Steinfink, Acta Crystallographica B 29, 1480, 1973; COD 2106986). The relaxed volume is 17.8% larger. In the measured cell, the relaxed fractional coordinates put the farthest atom 0.53 Å from its measured place."], "notes_on_the_results": {"notes": ["Relaxed BaSnS₂: space group P2_1/c, 16 atoms in the primitive cell, 33.67 Å³ per atom, 3.95 g/cm³", "Neighbours: Ba has 6 S at 3.23 to 3.30 Å [BaS₆ octahedron, angles 76 to 106°]. Sn has 3 S (1 at 2.67, 1 at 2.68 and 1 at 2.70 Å) [SnS₃ trigonal pyramid]. S1 has 1 Sn at 2.67 Å and 4 Ba (1 at 3.23, 2 at 3.27 and 1 at 3.30 Å). S2 has 2 Sn at 2.68 and 2.70 Å (107° apart) and 2 Ba at 3.23 and 3.29 Å.", "DFT ends in this structure from a learned potential's guess, which lay near the starting structure.", "Formation energy: −1.394 eV per atom, from bcc Ba (space group Im-3m), grey Sn (space group Fd-3m) and orthorhombic S₈ (space group Fddd).", "Magnetism: no moments survive from a start with parallel spins.", "Band gap (BLYP): 1.63 eV, direct, at the zone-boundary point k = (0.5, 0, 0). Here k is in the reciprocal axes of the conventional cell."]}, "run_times": {"this_calculation": ["BLYP single point, 2 runs (16 atoms): 10 s (18 k-points, spin-polarised) and 17 s (72 k-points) on 4 vCPUs (AMD EPYC).", "BLYP relaxation, 2 runs (16 atoms): 14 s (16 k-points, 3 steps) and 17 s (18 k-points, 7 steps) on 4 vCPUs (AMD EPYC).", "BLYP single point with band energies (16 atoms, 16 k-points, bands at 64 k-points): 9 s on 16 vCPUs (AMD EPYC).", "BLYP single point with band energies, 2 runs (16 atoms, 16 k-points): 14 s (bands at 29 k-points) and 14 s (bands at 30 k-points) on 4 vCPUs (AMD EPYC).", "Together these used 8.1 vCPU-minutes."]}}